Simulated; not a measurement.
{"formula": "HfRhPtIn", "space_group": "I-4m2", "property": "Bader charges", "method": {"name": "r²SCAN, with Bader's analysis of the density", "program": "our DFT code", "known_error": "In our tests on over 100 crystals, our DFT code's and VASP's mean charges of an element differed by 0.01 e in the median, and by about 0.3 e at most, in perchlorates, where our DFT code's match a calculation with all the electrons."}, "notes": ["A Bader charge is not an oxidation state: in a salt it's usually smaller, and in an alloy it also counts how the atoms share the space.", "Our own script averages the atoms' charges, and gives any maximum of the density on a bond between two like atoms of a non-metal or metalloid to those atoms.", "Electrons between the atoms, as in an electride, count as an atom's unless the density has a maximum there.", "The values leave out spin–orbit coupling."], "structure": {"cell": {"a": 4.232, "c": 7.605}, "sites": [["Hf", "2a", 0, 0, 0], ["Rh", "2c", 0, 0.5, 0.25], ["Pt", "2d", 0, 0.5, 0.75], ["In", "2b", 0, 0, 0.5]], "relaxed_in": "r²SCAN", "starting_structure": "a calculated one from the Alexandria database"}, "values": {"mean_charges_e": {"Hf": 1.76, "Rh": -0.87, "Pt": -1.35, "In": 0.46}, "mean_basin_volumes_Å3": {"Hf": 12.7, "Rh": 18.5, "Pt": 21.3, "In": 15.5}}, "ground_state": {"method": "r²SCAN", "program": "our DFT code", "energy_above_hull_meV_per_atom": 49, "magnetic_order": "none"}, "run_times": {"this_property": ["Our DFT code, r²SCAN single point with Bader charges (4 atoms, 3,456 k-points): 48 s on 4 vCPUs (AMD EPYC)."]}}